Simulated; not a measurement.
{"formula": "Ba3Rh2IrO9", "space_group": "R-3m", "property": "band gap", "method": {"name": "HSE06, without phonons or spin–orbit coupling", "program": "The DFT code, with its own PAW data", "known_error": "We have no test on such magnets, and in our tests on 44 magnetic insulators of 3d metals HSE06 missed the measured gap by 0.7 eV on average."}, "notes": ["In our tests on eight semiconductors of Ru or Ir, HSE06's gaps were 0.3 eV wider than measured on average, and r²SCAN's were the nearer in six.", "HSE06 with spin–orbit coupling isn't set up here for magnets.", "Spin–orbit coupling, which is left out, may change this gap.", "An atomic sphere holds only a third to three quarters of a 4d or 5d ion's spin.", "The remaining notes are on the crystal's structure and ground state.", "Without a U, r²SCAN can turn an insulating oxide or halide with moments into a metal.", "r²SCAN can give a metal moments that are too large, or that the real one lacks, and can choose the wrong order."], "caution": "Some of these results are doubtful; see the notes after them.", "structure": {"cell": {"a": 5.774, "c": 21.695}, "sites": [["Ba", "3a", 0, 0, 0], ["Ba", "6c", 0, 0, 0.224], ["Rh", "6c", 0, 0, 0.3851], ["Ir", "3b", 0, 0, 0.5], ["O", "9e", 0.5, 0, 0], ["O", "18h", 0.1571, 0.8429, 0.5572]], "relaxed_in": "r²SCAN", "starting_structure": "a guess, made by putting other elements into another crystal's structure, and relaxing or resizing it with learned potentials"}, "values": {"band_gap_eV": 0.46, "gap_type": null, "least_direct_gap_eV": null, "band_gap_with_spin_orbit_eV": null, "sizes_of_the_largest_moments_within_atomic_spheres_μB": {"Rh": 0.44, "O": 0.16}}, "ground_state": {"method": "r²SCAN", "program": "dft", "energy_above_hull_meV_per_atom": 17, "band_gap_eV": 0.0, "band_gap_with_spin_orbit_eV": 0.0, "magnetic_order": "ferromagnetic"}, "notes_on_the_results": {"notes": ["By itself the majority spin has a gap of 1.10 eV, and the minority spin one of 0.46.", "The band edges were sought over the whole zone, but the least direct gap wasn't.", "HSE06's state is the lowest that the DFT code found in a search among other orbitals, spin states and valences, in the ground state's cell and magnetic order.", "It lies 6.4 meV per atom below the state that HSE06 reaches without a search, which has no gap.", "Atoms of Rh whose moments are alike in size in r²SCAN, at about 0.15 μB, have from 0.04 to 0.44 μB in it.", "Its electrons have less symmetry than the structure, which wasn't relaxed in that state.", "A distortion would probably widen the gap.", "The search can miss a lower state, and doesn't try orders of the charges or orbitals that need a larger cell.", "The gap is from a k-mesh of 108 points, and changes by under 1% on one of 256.", "HSE06 can hold up moments and open a false gap in a compound of a 4d or 5d metal that is really a metal, as many ruthenates and molybdates are.", "The remaining notes are on the crystal's structure and ground state.", "The Rh ions lie on a symmetry axis and, by a rough count from the net moment, may have their d level partly filled. Uniform strains that split it led to no clearly lower state, but no run started from a Jahn–Teller distortion that alternates from ion to ion. So r²SCAN could have missed a gap that needs such a distortion, or an order of the orbitals or charges."]}, "run_times": {"this_property": ["HSE06 single point (15 atoms, 108 k-points, spin-polarised): 1.9 min on 16 vCPUs (Intel Xeon).", "HSE06 search for a lower state of the electrons (15 atoms, 108 k-points, spin-polarised): 41 min on 16 vCPUs (Intel Xeon).", "HSE06 single point with a search for the band edges (15 atoms, 108 k-points, spin-polarised): 70 s on 16 vCPUs (Intel Xeon).", "HSE06 single point with a search for the band edges, on a denser k-mesh (15 atoms, 256 k-points, spin-polarised): 4.2 min on 16 vCPUs (Intel Xeon).", "Together these used 13 vCPU-hours."]}}